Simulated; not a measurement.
{"formula": "BaCrSn2F8", "space_group": "P-1", "property": "altermagnetism and spin splitting", "method": {"name": "r²SCAN+U+rVV10 (U = 1 eV on Cr)", "program": "dft", "known_error": "Its classing of a given order agreed with a second analysis for all 137 antiferromagnets in our tests, so it is as sure as the calculated order and structure."}, "notes": ["The values leave out spin–orbit coupling.", "The remaining notes are on the crystal's structure and ground state.", "In our tests on five chlorides and bromides, the gap in r²SCAN with a U was up to 1.5 eV too narrow. We have tested no fluoride, whose gap may be several eV too narrow.", "r²SCAN+U+rVV10 can choose the wrong magnetic order, or give one to a crystal that really has none."], "caution": "The crystal's structure or ground state is in some doubt; see the notes after the results.", "values": {"is_altermagnet": false, "largest_spin_moment_within_a_sphere_μB": 2.97}, "structure": {"cell": {"a": 4.199, "b": 6.333, "c": 7.556, "alpha": 79.88, "beta": 68.04, "gamma": 87.25}, "sites": [["Ba", "1a", 0, 0, 0], ["Cr", "1b", 0, 0, 0.5], ["Sn", "2i", 0.3545, 0.4952, 0.2651], ["F", "2i", 0.2227, 0.8522, 0.6679], ["F", "2i", 0.1153, 0.404, 0.8117], ["F", "2i", 0.2984, 0.8655, 0.2792], ["F", "2i", 0.5243, 0.7009, -0.0297]], "relaxed_in": "r²SCAN+U+rVV10 (U = 1 eV on Cr)", "starting_structure": "a calculated one from the Alexandria database"}, "ground_state": {"method": "r²SCAN+U+rVV10", "program": "dft", "energy_above_hull_meV_per_atom": 72, "magnetic_order": "antiferromagnetic"}, "notes_on_the_results": {"notes": ["In the calculated order, spins are opposed in all of the Cr–Cr pairs at 4.20 Å. The real crystal's pattern can be another.", "It isn't an altermagnet, since a translation takes one spin's atoms to the other's, which makes the two spins' bands the same at every k-point. None of the orders that were searched is one.", "The remaining notes are on the crystal's structure and ground state.", "The crystal's relaxation moved far from the starting structure.", "The crystal's strongest bonds, judged by their lengths, formed layers before its relaxation, and now form a three-dimensional network."]}}